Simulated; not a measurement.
{"formula": "Sb2O3", "space_group": "Fd-3m", "property": "relaxed structure and ground state", "method": {"name": "r²SCAN", "program": "dft", "spin_orbit_shift_from": {"band gap": "r²SCAN+SOC", "formation energy": "r²SCAN+SOC"}, "in_general": "The crystal is relaxed with density functional theory in a plane-wave PAW code, using r²SCAN, a meta-GGA functional, with spin. DFT starts from a learned potential's guess (PET-MAD or PET-OMat) where that lies near the starting structure, and from the starting structure too where the guess goes far. A few collinear magnetic orders are tried wherever a moment survives, and the relaxation keeps the starting symmetry unless such an order lowers it. All this is at 0 K, for perfectly ordered crystals, without zero-point energy, spin–orbit coupling, a Hubbard U or long-range dispersion forces."}, "structure": {"origin_choice": 2, "cell": {"a": 11.3}, "sites": [["Sb", "32e", 0.2384, 0.2384, 0.2384], ["O", "48f", 0.3093, 0.125, 0.125]], "relaxed_in": "r²SCAN", "starting_structure": "a measured one from the Crystallography Open Database", "before_relaxation": {"space_group": "Fd-3m", "origin_choice": 2, "cell": {"a": 11.152}, "sites": [["Sb", "32e", 0.2397, 0.2397, 0.2397], ["O", "48f", 0.3113, 0.125, 0.125]]}}, "values": {"volume_Å3_per_atom": 18.03, "density_g_per_cm3": 5.37, "formation_energy_eV_per_atom": -1.406, "cohesive_energy_eV_per_atom": 4.13, "band_gap_eV": 3.67, "least_direct_gap_eV": 3.86, "formation_energy_with_spin_orbit_eV_per_atom": -1.391, "band_gap_with_spin_orbit_eV": 3.58, "magnetic_order": "none"}, "measured": ["Measured at an unlisted temperature: a = 11.152 Å (Svensson, Acta Crystallographica B, 1975; COD 9007609). The relaxed volume is 4.0% larger. In the measured cell, the relaxed fractional coordinates put every atom within 0.03 Å of its measured place."], "notes_on_the_results": {"notes": ["Relaxed Sb₂O₃: space group Fd-3m, 20 atoms in the primitive cell, 18.03 Å³ per atom, 5.37 g/cm³", "Neighbours: Sb has 3 O at 1.98 Å [SbO₃ trigonal pyramid]. O has 2 Sb at 1.98 Å (132° apart). The shortest Sb–Sb distance is 3.63 Å.", "The strongest bonds, judged by their lengths, form separate Sb₄O₆ groups, and the shortest contact between those is Sb–O at 2.98 Å.", "Formation energy: −1.406 eV per atom, from rhombohedral Sb (space group R-3m) and O₂ molecules.", "Magnetism: no moments survive from a start with parallel spins.", "Band gap (r²SCAN): 3.67 eV, indirect, from a point near k = (0.67, 0.67, 0) to Γ. The least direct gap is 3.86 eV, at a point near k = (0.22, 0, 0). Here k is in the reciprocal axes of the conventional cell.", "Band gap in r²SCAN, with spin–orbit coupling: 3.58 eV, against 3.67 eV without it. With it the least direct gap is 3.80 eV.", "In r²SCAN the coupling raises the formation energy by 0.015 eV per atom, to −1.391."]}, "run_times": {"this_calculation": ["r²SCAN single point, 2 runs (20 atoms): 3 s (16 k-points) and 9 s (3×3×3 k-mesh, spin-polarised) on 4 vCPUs (AMD EPYC).", "r²SCAN relaxation (20 atoms, 3×3×3 k-mesh, 7 steps): 7 s on 4 vCPUs (AMD EPYC).", "r²SCAN relaxation (20 atoms, 5×5×5 k-mesh, 2 steps): 4 s on 16 vCPUs (AMD EPYC).", "r²SCAN single point with band energies, 2 runs (20 atoms, 3×3×3 k-mesh): 7 s (bands at 21 k-points) and 7 s (bands at 19 k-points) on 4 vCPUs (AMD EPYC).", "r²SCAN+SOC single point with band energies (20 atoms, 16 k-points, bands at 9 k-points): 7 s on 16 vCPUs (AMD EPYC).", "Together these used 5.1 vCPU-minutes."]}}